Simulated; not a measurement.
{"formula": "MgInGa3", "space_group": "P2_1/c", "property": "electric field gradients and quadrupole couplings", "method": {"name": "r²SCAN", "program": "dft", "known_error": "In our tests on 74 crystals, 83 quadrupole couplings of various elements lay typically 10% from the measured ones, and within 25% four times in five, though small ones can be far off."}, "notes": ["The gradients are for atoms at rest. Vzz is the tensor's principal value of largest size. A coupling is the size of eQVzz/h, for the isotope's tabulated quadrupole moment Q (Stone, IAEA, INDC(NDS)-0833, 2021). A site's number counts its element's sites in the structure's order.", "Spin–orbit coupling is left out, which can move the gradients at and beside In. In our tests it moved some heavy elements' by next to nothing, and Bi's in Bi₂Se₃ by over half."], "caution": "Some of these results are doubtful; see the notes after them.", "structure": {"cell": {"a": 9.514, "b": 5.438, "c": 8.12, "beta": 99.16}, "sites": [["Mg", "4e", 0.1427, 0.2481, 0.0271], ["In", "4e", 0.4221, 0.0239, 0.8223], ["Ga", "4e", 0.0519, 0.5945, 0.2585], ["Ga", "4e", 0.2055, 0.7483, 0.0379], ["Ga", "4e", 0.3114, 0.5131, 0.8091]], "relaxed_in": "r²SCAN", "starting_structure": "a calculated one from the Alexandria database"}, "values": {"sites": {"Mg": {"Vzz_1e21_V_per_m2": 0.96, "asymmetry": 0.75, "isotope": "25Mg", "quadrupole_coupling_size_MHz": 4.6, "highest_NQR_line_MHz": 1.27}, "In": {"Vzz_1e21_V_per_m2": -5.35, "asymmetry": 0.87, "isotope": "115In", "quadrupole_coupling_size_MHz": 99.9, "highest_NQR_line_MHz": 15.6}, "Ga1": {"Vzz_1e21_V_per_m2": -7.01, "asymmetry": 0.68, "Vzz_axis": "along c", "isotope": "69Ga", "quadrupole_coupling_size_MHz": 29.0, "highest_NQR_line_MHz": 15.6}, "Ga2": {"Vzz_1e21_V_per_m2": 5.59, "asymmetry": 0.48, "Vzz_axis": "at 70° to its shortest bond (to Ga)", "isotope": "69Ga", "quadrupole_coupling_size_MHz": 23.1, "highest_NQR_line_MHz": 12.0}, "Ga3": {"Vzz_1e21_V_per_m2": 3.77, "asymmetry": 0.92, "Vzz_axis": "at 81° to its shortest bond (to Ga)", "isotope": "69Ga", "quadrupole_coupling_size_MHz": 15.6, "highest_NQR_line_MHz": 8.83}}}, "ground_state": {"method": "r²SCAN", "program": "dft", "energy_above_hull_meV_per_atom": 73, "magnetic_order": "none"}, "notes_on_the_results": {"notes": ["By Löwdin's projections, Ga1's p orbital along the axis of Vzz holds 0.91 electrons, and the two across it 0.71 each on average; Ga2's p orbital along the axis of Vzz holds 0.70 electrons, and the two across it 0.83 each on average; Ga3's p orbital along the axis of Vzz holds 0.69 electrons, and the two across it 0.77 each on average. These counts move charge from anions to cations, so they compare only between sites with like neighbours, and to about 0.03 electron. In our tests an imbalance of under 0.2 electron followed the gradient poorly.", "At Mg and In, a coarser mesh of k-points may change the gradient by up to a quarter, or by 0.04 × 10²¹ V/m² where it is small.", "Where the asymmetry is near 1, Vzz's sign and axis say little.", "The remaining notes are on the crystal's structure and ground state.", "The crystal's relaxation moved far from the starting structure."]}, "run_times": {"this_property": ["r²SCAN single point with electric field gradients, 2 runs (20 atoms): 29 s (210 k-points) and 58 s (432 k-points) on 16 vCPUs (Intel Xeon).", "r²SCAN single point (20 atoms, 210 k-points): 42 s on 16 vCPUs (Intel Xeon).", "Together these used 34 vCPU-minutes."]}}